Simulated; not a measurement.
{"formula": "In2CrF6", "space_group": "P-1", "property": "band gap and magnetic moments under pressure", "method": {"name": "r²SCAN+U (U = 1 eV on Cr), from cells of slightly less and more volume with the shape and atoms relaxed, at 0 K", "program": "dft", "known_error": "In our tests of r²SCAN on nine mostly stiff crystals without moments, the gap's dE/d ln V was on average 1.0 eV from the measured one and its dE/dP 7 meV per GPa, though a soft crystal's error per GPa can be many times that, and those tests say nothing of a magnet's slopes."}, "notes": ["The remaining notes are on the crystal's structure and ground state.", "In our tests on five chlorides and bromides, the gap in r²SCAN with a U was up to 1.5 eV too narrow. We have tested no fluoride, whose gap may be several eV too narrow.", "r²SCAN+U can choose the wrong magnetic order, or give one to a crystal that really has none."], "caution": "Some of these results are doubtful; see the notes after them.", "structure": {"cell": {"a": 5.016, "b": 5.027, "c": 5.645, "alpha": 74.39, "beta": 66.84, "gamma": 85.98}, "sites": [["In", "2i", 0.3915, 0.4189, 0.3446], ["Cr", "1a", 0, 0, 0], ["F", "2i", 0.042, 0.7626, 0.338], ["F", "2i", 0.2482, 0.3769, 0.0551], ["F", "2i", 0.3924, 0.9431, 0.7628]], "relaxed_in": "r²SCAN+U (U = 1 eV on Cr)", "starting_structure": "a calculated one from the Alexandria database"}, "values": {"gap_slope_with_pressure_meV_per_GPa": -5.5, "gap_slope_with_log_volume_eV": 0.25, "least_direct_gap_slope_with_log_volume_eV": 0.11, "log_moment_slope_with_log_volume": 0.03, "hydrostatic_bulk_modulus_GPa": 45.9}, "ground_state": {"method": "r²SCAN+U", "program": "dft", "energy_above_hull_meV_per_atom": 32, "band_gap_eV": 1.66, "magnetic_order": "antiferromagnetic"}, "notes_on_the_results": {"notes": ["With 2% less and more volume (steps of 0.02 in ln V), and the shape and atoms relaxed, in the same magnetic order, the pressure changes by +0.98 and −0.86 GPa, which is a bulk modulus of 45.9 GPa. Each 1% of volume changes a by 0.22%, b by 0.70% and c by 0.10%, and the angles too.", "The r²SCAN+U gap changes by −4 meV when squeezed and by +6 meV when stretched, so dE/d ln V is 0.25 eV and dE/dP is −5.5 meV per GPa.", "The least direct gap changes by −1 meV when squeezed and by +3 meV when stretched, so its dE/d ln V is 0.11 eV and its dE/dP is −2.3 meV per GPa. The two sides differ, so that slope is rough.", "The integral of the spin density's size, which is 0.45 μB per atom, changes by −0.05% when squeezed and by +0.05% when stretched, so d ln m/d ln V is 0.03.", "A slope of under 1 eV in the volume is within the method's error, so even its sign is unsure."]}, "run_times": {"this_property": ["r²SCAN+U relaxation in a fixed cell, 11 runs (18 atoms, 168 k-points, spin-polarised): from 34 s (2 steps) to 1.7 min (5 steps) on 16 vCPUs (AMD EPYC), summing to 11 min.", "r²SCAN+U single point with band energies, 3 runs (18 atoms, 168 k-points, spin-polarised): from 35 s to 44 s (both of those: bands at 95 k-points) on 16 vCPUs (AMD EPYC), summing to 1.9 min.", "Together these used 3.3 vCPU-hours."]}}